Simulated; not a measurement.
{"molecule": "MoCl5(NHMe)", "what": "The cross section and rate for the ionisation of pentachloro(methylamido)molybdenum by electrons, with its polarisability, in the gas", "formula": "CH4Cl5MoN", "ligands": {"NHMe": "methylamido"}, "about": "Each species is calculated as one molecule in vacuum, in its lowest form found. Molecules are chosen to fill series, and some have never been made.", "series": ["The ions of MoCl5X, in the gas"], "method": {"structure": "The lowest form found of the neutral, a singlet, from starts that the learned potential OrbMol-v2 proposed. It was relaxed in ωB97X-D3(BJ), in PySCF.", "cross_section": "The binary-encounter-Bethe (BEB) model of Kim and Rudd (Phys. Rev. A 50, 3954), a formula with no fitted constant, on the binding and kinetic energies of Hartree–Fock orbitals from PySCF 2.15.1. Those are in def2-TZVP. The level with the largest share (78%) of the orbital that ωB97X-D3(BJ)'s ion lacks is moved to ωB97M-V's vertical ionisation energy, as is any that lies above that, and the others keep Hartree–Fock's energies, which are often too deep. The rates depend strongly on those levels, so they're rougher than the peak. It's the total over all the ions that a collision gives, but leaves out excitation followed by autoionisation. Orbitals of like energies are listed together. Atoms beyond Ne have that basis uncontracted, and SBKJC core potentials, after Huo and Kim (Chem. Phys. Lett. 319, 576). Ionisation from those cores is left out.", "on_G₀W₀'s_levels": "The same sum, on ωB97X-D3(BJ)'s orbitals in that basis, with their binding energies from PySCF's G₀W₀ (density-fitted, by analytic continuation), and with no level moved. Each estimates a band of the photoelectron spectrum, without spin–orbit coupling, though beyond about 20 eV a real band often breaks up into satellites. Levels that DFT puts deeper than 40 eV only keep DFT's energies, and are marked so. A level's make-up is Löwdin's, in the free atoms' orbitals.", "dipole_and_polarisability": "ωB97M-V without its VV10 term, in PySCF, with all electrons in x2c-TZVPPall and diffuse functions. The polarisability is the electronic part alone, from the dipole in small static fields."}, "checks_against_measurements": ["On 1 measured peak cross section of a transition metal's compound, BEB on Hartree–Fock's levels is off by 0.30 Å² (2.0%), but that is too few to judge. BEB on G₀W₀'s levels is off by 9.7%.", "The rates, and the cross sections away from the peak, aren't checked.", "On 23 measured first photoelectron bands of transition metals' compounds (mostly closed shells), G₀W₀ is off by a mean of 0.25 eV (2.6%) and at most 0.7 eV, which passes the limit of 5% that was set beforehand. Their deeper levels aren't checked.", "On 16 measured polarisabilities (of hydrides, halides, three metallocenes and OsO4), ωB97M-V is off by a mean of 0.31 Å³ (3.6%), which passes the limit of 6% that was set beforehand, as do its trends. It had no case like this one, so this counts as unchecked."], "doubts": ["Some of these results are doubtful; see the notes after them."], "vertical_ionisation_energy_eV": {"ωB97M-V": 10.07, "PBE0-D3(BJ)": 9.76, "r²SCAN-D4": 9.54, "B2GP-PLYP-D3(BJ)": 10.39}, "Hartree–Fock_orbitals_[binding_eV,kinetic_eV,electrons]": [[11.3, 33.4, 2, "moved to the ionisation energy"], [11.7, 30.1, 2], [11.8, 26.4, 2], [12.0, 24.9, 2], [12.4, 25.7, 6], [12.9, 26.7, 2], [14.0, 26.5, 4], [14.3, 27.1, 2], [14.6, 24.1, 2], [15.2, 26.7, 2], [15.4, 23.6, 2], [15.9, 25.4, 2], [16.3, 31.3, 2], [16.7, 31.0, 2], [17.9, 27.9, 2], [18.4, 40.4, 2], [20.3, 35.5, 2], [26.1, 39.7, 2], [29.2, 16.2, 4], [29.7, 16.0, 4], [30.4, 15.2, 2], [34.1, 49.7, 2], [56.9, 51.1, 6], [88.8, 33.6, 2], [307.6, 435.9, 2], [426.4, 602.0, 2]], "BEB_cross_section_Å²": {"12 eV": 0.297, "15 eV": 2.59, "20 eV": 8.09, "30 eV": 15.8, "50 eV": 22.3, "70 eV": 23.7, "100 eV": 23.0, "200 eV": 18.2, "500 eV": 10.6, "1000 eV": 6.41}, "its_peak": {"eV": 74, "Å²": 23.7}, "BEB_rate_coefficient_for_Maxwellian_electrons_m³_per_s": {"kT = 2 eV": {"value": 3.7e-16, "with_the_methods'_highest_and_lowest_ionisation_energies": [3.5e-16, 4.2e-16]}, "kT = 3 eV": {"value": 3.7e-15, "with_the_methods'_highest_and_lowest_ionisation_energies": [3.6e-15, 3.9e-15]}, "kT = 5 eV": {"value": 2.8e-14, "with_the_methods'_highest_and_lowest_ionisation_energies": [2.7e-14, 2.8e-14]}, "kT = 10 eV": {"value": 1.6e-13, "with_the_methods'_highest_and_lowest_ionisation_energies": [1.5e-13, 1.6e-13]}}, "on_G₀W₀'s_levels": {"G₀W₀_levels_[binding_eV,kinetic_eV,electrons,make-up]": [[10.3, 32.1, 2, "77% Cl 3p"], [10.7, 27.1, 2, "97% Cl 3p"], [10.7, 31.9, 2, "71% Cl 3p"], [11.1, 25.3, 4, "99% Cl 3p"], [11.3, 26.6, 4, "94% Cl 3p"], [11.7, 27.5, 2, "91% Cl 3p"], [12.7, 25.6, 2, "88% Cl 3p"], [12.7, 28.0, 4, "80% Cl 3p"], [13.2, 26.8, 2, "69% Cl 3p, 24% Mo 4d"], [13.6, 28.2, 2, "50% Cl 3p, 29% Mo 4d"], [13.9, 25.5, 2, "62% Cl 3p, 30% Mo 4d"], [14.2, 25.8, 2, "62% Cl 3p"], [14.6, 31.4, 4, "49% Cl 3p, 25% Mo 4d"], [16.0, 29.1, 2, "41% C 2p, 21% N 2p"], [16.2, 40.2, 2, "37% N 2p, 26% C 2p"], [17.8, 35.2, 2, "43% N 2p, 21% C 2p"], [22.7, 40.7, 2, "31% H 1s, 31% C 2s"], [24.4, 16.1, 6, "91% Cl 3s"], [25.1, 15.9, 4, "88% Cl 3s"], [28.6, 49.8, 2, "51% N 2s"], [50.1, 50.7, 6, "98% Mo 4p", "DFT's"], [77.4, 33.6, 2, "97% Mo 4s", "DFT's"], [281.4, 435.5, 2, "99% C 1s", "DFT's"], [394.5, 601.4, 2, "100% N 1s", "DFT's"]], "BEB_cross_section_Å²": {"12 eV": 0.927, "15 eV": 4.62, "20 eV": 11.5, "30 eV": 20.4, "50 eV": 27.2, "70 eV": 28.3, "100 eV": 27.2, "200 eV": 21.1, "500 eV": 12.1, "1000 eV": 7.29}, "its_peak": {"eV": 69, "Å²": 28.3}, "BEB_rate_coefficient_for_Maxwellian_electrons_m³_per_s": {"kT = 2 eV": 6.6e-16, "kT = 3 eV": 5.9e-15, "kT = 5 eV": 4e-14, "kT = 10 eV": 2.1e-13}, "agreement": "Its first level, at 10.27 eV, is 2% above ωB97M-V's vertical ionisation energy. Its peak is 20% above that on Hartree–Fock's levels, and its rate at kT = 3 eV is 60% above theirs."}, "in_ωB97M-V": {"dipole_moment_D": 4.64, "mean_polarisability_Å³": 23.3}, "atoms_in_ωB97X-D3(BJ)_Å": "Mo 0.000 0.000 0.000; Cl -1.560 0.330 -1.639; Cl -1.253 -1.456 1.230; Cl -0.988 1.869 0.950; Cl 0.780 -1.767 -1.217; Cl 1.615 1.292 -0.925; C 2.107 0.922 2.055; N 1.150 -0.030 1.534; H 2.883 1.120 1.316; H 1.581 1.864 2.258; H 2.549 0.548 2.978; H 0.828 -0.656 2.263", "notes_on_the_results": {"doubts": ["In the reference determinant of B2GP-PLYP-D3(BJ), MoCl5(NHMe)⁺ at the neutral's structure is a mixture of spins (⟨S²⟩ is 1.14, against 0.75 for a pure doublet), which makes B2GP-PLYP-D3(BJ) less sure."]}, "run_times": ["ωB97X-D3(BJ) relaxations of a neutral species, with its vibrations, and its single points in four functionals and with spin–orbit coupling, and its ions at that structure, its Hartree–Fock orbitals and its dipole in small fields, in PySCF (12 atoms): 3,591 s on 8 vCPUs (AMD EPYC).", "ωB97X-D3(BJ) single points of a neutral and its cation, with the neutral's Hartree–Fock orbitals and G0W0 levels, in PySCF (12 atoms): 214 s on 8 vCPUs (Intel Xeon)."]}